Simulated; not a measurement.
{"formula": "SrAlH5", "space_group": "Pbcm", "property": "dielectric response", "method": {"name": "r²SCAN perturbation theory, at 0 K", "program": "dft", "known_error": "In our tests against measurements, in r²SCAN, electronic permittivities of main-group and closed-shell compounds were typically 4% too high (65 crystals), and static ones under 20 were 4% off (85, mostly measured at room temperature)."}, "notes": ["The indices and the reflectance, at normal incidence, hold well below the gap and above the vibrations, and the polarisability is by Clausius and Mossotti's relation. A single permittivity is a mean over directions, and the single index and the reflectance follow from the mean electronic permittivity. The principal indices are listed lowest first, and the birefringence is their spread.", "Tensors have x along a and y in the plane of a and b, and a Born tensor is that of the atom at its site's listed position, with a row for each direction of the field. An element's sites are numbered in the structure's order.", "The listed frequencies are harmonic, at Γ and transverse, with each degenerate set given once. Stability away from Γ wasn't calculated.", "The remaining notes are on the crystal's structure and ground state.", "A real form can lie above another if it is made at high pressure or temperature. DFT can also misrank two forms, as r²SCAN puts rutile above anatase, and hcp Co above bcc.", "The gap in r²SCAN is typically 20 to 30% too narrow, by our tests."], "caution": "Some of these results are doubtful; see the notes after them.", "values": {"static_permittivity": 13.7, "electronic_permittivity": 4.22, "ionic_permittivity": 9.46, "refractive_index": 2.05, "principal_refractive_indices": [2.018, 2.061, 2.081], "birefringence": 0.063, "reflectance_below_the_gap": 0.119, "electronic_polarisability_Å3_per_formula_unit": 8.97, "static_permittivity_tensor": [[11.4, 0, 0], [0, 13.6, 0], [0, 0, 16.1]], "electronic_permittivity_tensor": [[4.07, 0, 0], [0, 4.25, 0], [0, 0, 4.33]], "born_charges_e": [{"site": "Sr", "mean": 2.42, "tensor": [[2.43, 0.02, 0], [0.02, 2.48, 0], [0, 0, 2.36]]}, {"site": "Al", "mean": 2.19, "tensor": [[1.81, -0.02, 0], [0.1, 2.29, 0], [0, 0, 2.47]]}, {"site": "H1", "mean": -0.97, "tensor": [[-0.71, 0, 0], [0, -1.04, -0.29], [0, -0.32, -1.17]]}, {"site": "H2", "mean": -0.97, "tensor": [[-0.93, -0.12, 0], [-0.13, -0.94, 0], [0, 0, -1.05]]}, {"site": "H3", "mean": -0.86, "tensor": [[-0.91, -0.2, 0], [-0.15, -0.89, 0], [0, 0, -0.78]]}, {"site": "H4", "mean": -0.9, "tensor": [[-0.84, 0.03, 0.1], [0.04, -0.95, -0.08], [0.15, -0.09, -0.91]]}], "infrared_active_frequencies_cm-1": [82, 138, 161, 181, 189, 242, 297, 445, 456, 596, 622, 636, 716, 743, 802, 808, 814, 892, 1009, 1054, 1063, 1073, 1238, 1320, 1383, 1460, 1468, 1589, 1600, 1778, 1784], "permittivity_that_each_adds": [0.03, 0.02, 1.58, 1.43, 0.93, 0.38, 0.01, 0.06, 0.88, 0.89, 0.01, 0.28, 1.08, 0.36, 0.18, 0.18, 0.4, 0.3, 0.05, 0.0, 0.08, 0.02, 0.01, 0.02, 0.05, 0.03, 0.09, 0.04, 0.0, 0.02, 0.04], "other_optical_frequencies_cm-1": [68, 69, 88, 98, 103, 107, 113, 162, 186, 198, 241, 261, 266, 310, 438, 483, 514, 517, 579, 603, 693, 708, 713, 714, 723, 817, 857, 868, 875, 888, 974, 993, 1033, 1037, 1040, 1043, 1060, 1067, 1074, 1252, 1294, 1335, 1461, 1468, 1501, 1504, 1616, 1637, 1782, 1799], "highest_polar_longitudinal_frequency_cm-1": 1821}, "structure": {"cell": {"a": 4.633, "b": 12.482, "c": 5.023}, "sites": [["Sr", "4d", 0.2227, 0.0966, 0.25], ["Al", "4d", 0.2212, 0.8358, 0.25], ["H", "4c", 0.9527, 0.25, 0], ["H", "4d", 0.0993, 0.4077, 0.25], ["H", "4d", 0.4871, 0.2617, 0.25], ["H", "8e", 0.3185, 0.5785, 0.5022]], "relaxed_in": "r²SCAN", "starting_structure": "a measured one, of the deuterated compound, from the Crystallography Open Database"}, "ground_state": {"method": "r²SCAN", "program": "dft", "energy_above_hull_meV_per_atom": 8, "magnetic_order": "none"}, "notes_on_the_results": {"notes": ["The k-mesh may be coarse for the vibrations. It wasn't refined further, since a small error in their forces would change the static permittivity by under 4%.", "Of the 9.46 that the ions add to the mean permittivity, 1.58 comes from the vibration at 161 cm⁻¹ (kinetic energy 60% Al, 26% Sr and 14% H), 1.43 from that at 181 cm⁻¹ (62% Al, 26% Sr and 12% H) and 1.08 from that at 716 cm⁻¹ (97% H). The polar vibrations' mean frequency, weighted by what each adds and taken over inverse squares, is 251 cm⁻¹.", "The lowest optical vibration's kinetic energy is 93% Sr, and the highest one's 98% H.", "The structure's symmetry forbids piezoelectricity.", "The remaining notes are on the crystal's structure and ground state.", "The crystal lies 8 meV per atom above another structure of this formula, one from the Materials Project in space group P2_12_12_1."]}, "run_times": {"this_property": ["r²SCAN DFPT Γ-point phonons, permittivity and Born charges with their ground state (28 atoms, 32 k-points, further k-points of its own for the field's response): 28 s on 16 vCPUs (AMD EPYC)."]}}